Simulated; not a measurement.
{"formula": "FeCoIr2", "space_group": "I-4m2", "property": "magnetocrystalline anisotropy and orbital moments", "method": {"name": "r²SCAN with spin–orbit coupling, in the projected form, by second variation, summed by tetrahedra", "program": "dft", "known_error": "On 20 ferromagnetic metals in our tests, given their measured structures and orders, it had the measured easy direction for 16 and the anisotropy constant within a factor of two for 10, but another order can reverse its sign. r²SCAN has no unique form for spins that can tilt. On 60 random magnets with small cells, in the DFT code but with smearing, older PAW data and coarser k-meshes, the spin–orbit part in its multicollinear form, which we trust less, differed from the projected form's by a median of 21%, and had the other sign for 6. In the projected form, second variation came within 10% of self-consistent runs for 56 of the 58 of those that had both."}, "notes": ["With so heavy an element, second variation can be a third off a self-consistent result.", "The anisotropy is for 0 K, and includes the dipolar energy. We haven't tested the orbital moments against measurements.", "An element's sites are numbered as they come in the structure.", "The remaining notes are on the crystal's structure and ground state.", "r²SCAN puts the magnetic metals Cr, Fe and Co too low in energy beside many of their compounds, so one that has been made can seem unstable, most of all where that element is among its competing phases.", "r²SCAN can give a metal moments that are too large, or that the real one lacks, and can choose the wrong order."], "caution": "The crystal's structure or ground state is in some doubt; see the notes after the results.", "structure": {"cell": {"a": 3.71, "c": 7.499}, "sites": [["Fe", "2a", 0, 0, 0], ["Co", "2c", 0, 0.5, 0.25], ["Ir", "2b", 0, 0, 0.5], ["Ir", "2d", 0, 0.5, 0.75]], "relaxed_in": "r²SCAN", "starting_structure": "a calculated one from the Alexandria database"}, "values": {"anisotropy_constant_MJ_per_m3": -6.74, "anisotropy_energy_meV_per_magnetic_atom": -1.1, "easy_plane_at_right_angles_to": "c", "direction_is_clear_of_the_k_point_error": true, "field_that_turns_it_out_of_the_plane_T": 16, "spin_magnetisation_T": 1.07, "orbital_moments_μB": {"spins along c": {"Fe": 0.091, "Co": 0.095, "Ir1": -0.007, "Ir2": -0.037}, "spins along a": {"Fe": 0.092, "Co": 0.085, "Ir1": -0.023, "Ir2": -0.07}}}, "ground_state": {"method": "r²SCAN", "program": "dft", "energy_above_hull_meV_per_atom": 101, "magnetic_order": "ferromagnetic", "kind_of_order_is_decided_in_this_method": false}, "notes_on_the_results": {"notes": ["Spin–orbit coupling is added to the collinear state by second variation. In r²SCAN the spin moments within atomic spheres are Fe 3.01, Co 1.79, Ir1 0.15, Ir2 0.04 μB. The magnetic atoms are taken to be those of Fe and Co.", "The spins lie in the plane at right angles to c. Along c they cost 1.09 meV per magnetic atom more, so K = −6.74 MJ/m³, to within about 0.29 from the k-points and how they are summed. Within the plane, a is easier than [110] by 0.12 meV per magnetic atom.", "In meV per magnetic atom, the energy along a less that along c is made of −1.00 from spin–orbit coupling in second variation with smearing, −0.09 from removing the smearing and +0.01 from the dipolar fields between the atoms (without a sample's shape). Half the change in each element's spin–orbit energy is Fe +0.06, Co +0.47, Ir −2.27. That splits what two elements cause together equally between them, and would add up to the first part if second order were exact. Here the shares add up to −1.75, which is far from it, so they are at best a rough guide to which element causes the anisotropy.", "Orbital moments are means over a site's atoms, projected on orthogonalised (Löwdin) atomic orbitals, in second variation, and positive where parallel to the atom's spin.", "As a magnet it has no easy axis, and so no magnetic hardness.", "The dipolar part is summed over the spin density of the run without spin–orbit coupling. It leaves out each atom's field on itself, taking an atom to be all the points that lie nearest to it.", "In its projected form, r²SCAN sees the spin density only along the direction that is being tested, so a tilt of the spins away from that direction has no exchange field.", "By the DFT code's own check, second variation's spin–orbit part may be off even in sign, through terms of higher order in the coupling or too coarse a k-mesh.", "The finest k-mesh has 23,328 points. The directions' energies are summed on it by tetrahedra, which have no smearing but converge more slowly with the k-mesh. The density, the spin and orbital moments and the elements' shares have a Gaussian smearing of 0.1 eV. The PAW data and the cutoff, of 627 eV, are the defaults of the DFT code.", "The remaining notes are on the crystal's structure and ground state.", "The magnetic order is undecided, since the lowest states are too close to rank with confidence."]}, "run_times": {"this_property": ["r²SCAN single point (4 atoms, 864 k-points, spin-polarised): 23 s on 4 vCPUs (Intel Xeon).", "NumPy and SciPy, dipolar sum over the spin density: 2 s on 4 vCPUs (Intel Xeon).", "r²SCAN single point with force-theorem magnetic anisotropy, continued from the converged state, 2 runs (4 atoms, 864 k-points, spin-polarised): 3.0 min (6,912-point k-mesh for the non-self-consistent bands) and 7.1 min (23,328-point k-mesh for the non-self-consistent bands) on 4 vCPUs (Intel Xeon).", "Together these used 42 vCPU-minutes."]}}